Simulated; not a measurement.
{"formula": "SmTe", "space_group": "Fm-3m", "property": "relaxed structure and ground state", "method": {"name": "BLYP", "program": "dft", "in_general": "The crystal is relaxed with density functional theory in a plane-wave PAW code, using BLYP, a GGA functional, with spin. DFT starts from a learned potential's guess (PET-MAD or PET-OMat) where that lies near the starting structure, and from the starting structure too where the guess goes far. A few collinear magnetic orders are tried wherever a moment survives, and the relaxation keeps the starting symmetry unless such an order lowers it. All this is at 0 K, for perfectly ordered crystals, without zero-point energy, spin–orbit coupling, a Hubbard U or long-range dispersion forces.", "caveats": ["The formation energy may be measured from another state of elemental Sm than the real one, which is trivalent (Temmerman et al., arXiv:cond-mat/0610263). With 4f in the valence, our tests mostly made that metal partly or wholly divalent.", "Sm's 4f electrons are in the valence, without spin–orbit coupling or multiplets, so its moment is a spin moment alone. The real Sm²⁺ ion has no moment in its ground state, since its orbital moment cancels its spin. So the magnetic order here isn't real, though in our tests with r²SCAN+U it moved the gap by 0.5 eV.", "The ground state's runs didn't search the filling of the open d or f shell, so a state of lower energy, perhaps with a gap, may have been missed.", "Its ground states have the 4f electrons of Sm in the valence, without multiplets, so a moment is a spin moment alone. The real Sm²⁺ ion has no moment in its ground state, since its orbital moment cancels its spin. So the magnetic order here isn't real, though in our tests with r²SCAN+U it moved the gap by 0.5 eV."]}, "notes": ["Sm's 4f electrons are in the valence, without spin–orbit coupling or multiplets, so its moment is a spin moment alone. The real Sm²⁺ ion has no moment in its ground state, since its orbital moment cancels its spin. So the magnetic order here isn't real, though in our tests with r²SCAN+U it moved the gap by 0.5 eV.", "The formation energy may be measured from another state of elemental Sm than the real one, which is trivalent (Temmerman et al., arXiv:cond-mat/0610263). With 4f in the valence, our tests mostly made that metal partly or wholly divalent."], "values": {"volume_Å3_per_atom": 37.24, "density_g_per_cm3": 6.2, "formation_energy_eV_per_atom": -1.74, "band_gap_eV": 0.0, "magnetic_order": "ferromagnetic", "net_spin_moment_μB_per_formula_unit": 5.98, "largest_atomic_spin_moment_μB": 5.83}, "structure": {"cell": {"a": 6.679}, "sites": [["Sm", "4a", 0, 0, 0], ["Te", "4b", 0.5, 0.5, 0.5]], "relaxed_in": "BLYP", "starting_structure": "a measured one from the Crystallography Open Database", "before_relaxation": {"space_group": "Fm-3m", "cell": {"a": 6.58}, "sites": [["Sm", "4a", 0, 0, 0], ["Te", "4b", 0.5, 0.5, 0.5]]}}, "measured": ["Measured at an unlisted temperature: a = 6.580 Å (Miller et al., Proceedings of the Conference of Rare Earth Research, 2nd, Colorado, page 233, 1962; COD 1541234). The relaxed volume is 4.6% larger."], "notes_on_the_results": {"notes": ["Relaxed SmTe: space group Fm-3m, 2 atoms in the primitive cell, 37.24 Å³ per atom, 6.20 g/cm³", "Neighbours: Sm has 6 Te at 3.34 Å [SmTe₆ octahedron]. Te has 6 Sm at 3.34 Å.", "DFT ends in this structure both from the starting structure and from a learned potential's guess.", "Formation energy: −1.740 eV per atom, from rhombohedral Sm (space group R-3m, ferromagnetic in BLYP) and trigonal Te (space group P3_121).", "Magnetism: ferromagnetic, with a net moment of 5.98 μB per formula unit (μ₀M = 0.936 T). The pairs that Te bridges at over 140° are Sm–Te–Sm at 6.68 Å (180°). The moments within atomic spheres, whose radii are about 0.4 of each atom's shortest bond and so grow with it, are Sm 5.83, Te −0.04 μB.", "This is the lowest state found from nine collinear starts. On the structure relaxed from parallel spins, rougher runs with fewer k-points give the states these energies in meV per Sm, by the share of Sm–Sm pairs that are opposed: parallel, 0; 1/4 at 4.72 Å and half at 6.68 Å, +11.3; 2/3 at 4.72 Å and none at 6.68 Å, +20; half at 4.72 Å and all at 6.68 Å, +21. With each relaxed and with the full k-points, the best other state of short period lies 25 meV per Sm higher. An order that turns over less often, as with two layers up and two down, or unevenly, as with one spin in four, lies closer to parallel spins, at +11.1 meV per Sm with the full k-points, but isn't counted as the best other state. The list leaves out further states, from +53 up.", "Band gap (BLYP): none, so it is a metal. The density of states at the Fermi level, averaged over about 0.1 eV, is 2.48 per eV per atom. Its spin polarisation is 96%, in favour of the majority spin. It isn't a half-metal: the minority spin has a gap of 1.76 eV, but the Fermi level lies 0.14 eV above it."]}, "run_times": {"this_calculation": ["The learned potential PET-OMat, first guess at the structure, which DFT may not use (2 atoms): 9 s on 4 vCPUs (AMD EPYC).", "BLYP single point, 13 runs (spin-polarised): from 1 s (2 atoms, 6×6×6 k-mesh) to 64 s (4 atoms, 512 k-points, light settings) on 4 vCPUs (AMD EPYC), summing to 2.7 min.", "BLYP relaxation, 5 runs (2 atoms, spin-polarised): from 6 s (8×8×8 k-mesh, 3 steps) to 29 s (16×16×16 k-mesh, 3 steps) on 4 vCPUs (AMD EPYC), summing to 93 s.", "BLYP relaxation, 3 runs (spin-polarised): from 29 s (4 atoms, 2,048 k-points, 4 steps) to 4.4 min (4 atoms, 2,048 k-points, 3 steps) on 16 vCPUs, summing to 6.5 min.", "BLYP single point with band energies, 2 runs (2 atoms, 16×16×16 k-mesh, spin-polarised): 18 s (bands at 5 k-points) and 20 s (bands at 108 k-points) on 4 vCPUs (AMD EPYC).", "Together these used 2.1 vCPU-hours."]}}